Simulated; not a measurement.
{"formula": "YAg2O4", "space_group": "C2/c", "property": "Bader charges", "method": {"name": "r²SCAN, with Bader's analysis of the density", "program": "our DFT code", "known_error": "In our tests on over 100 crystals, our DFT code's and VASP's mean charges of an element differed by 0.01 e in the median, and by about 0.3 e at most, in perchlorates, where our DFT code's match a calculation with all the electrons."}, "notes": ["Sites are numbered by element in the order of the structure's list, and are given only where an element's atoms differ by 0.05 e or more.", "A Bader charge is not an oxidation state: in a salt it's usually smaller, and in an alloy it also counts how the atoms share the space.", "Our own script averages the atoms' charges, and gives any maximum of the density on a bond between two like atoms of a non-metal or metalloid to those atoms.", "The remaining notes are on the crystal's structure and ground state.", "r²SCAN can choose the wrong magnetic order, or give one to a crystal that really has none."], "caution": "The crystal's structure or ground state is in some doubt; see the notes after the results.", "values": {"mean_charges_e": {"Ag": 1.01, "Y": 2.29, "O": -1.08}, "charges_of_unlike_sites_e": {"Ag1": 0.92, "Ag2": 1.1}, "mean_basin_volumes_Å3": {"Ag": 14.2, "Y": 12.1, "O": 11.9}}, "structure": {"cell": {"a": 8.176, "b": 10.045, "c": 5.866, "beta": 133.07}, "sites": [["Ag", "4a", 0, 0, 0], ["Ag", "4c", 0.25, 0.25, 0], ["Y", "4e", 0, 0.3751, 0.25], ["O", "8f", 0.1686, 0.1838, 0.2335], ["O", "8f", 0.1842, 0.4288, 0.0798]], "relaxed_in": "r²SCAN", "starting_structure": "a calculated one from the Open Quantum Materials Database"}, "ground_state": {"method": "r²SCAN", "program": "our DFT code", "energy_above_hull_meV_per_atom": 0, "magnetic_order": "antiferromagnetic"}, "notes_on_the_results": {"notes": ["The remaining notes are on the crystal's structure and ground state.", "Without a U, the gap in r²SCAN of a compound with moments on an open d shell can be several times too narrow."]}, "run_times": {"this_property": ["Our DFT code, r²SCAN single point with Bader charges (28 atoms, 270 k-points, spin-polarised): 1.7 min on 16 vCPUs (AMD EPYC)."]}}